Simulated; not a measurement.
{"material": "amorphous Co₅₀W₅₀", "nominal_atomic_percent": {"Co": 50, "W": 50}, "how_its_cells_were_made": "The learned potential PET-OMat-S 1.0 cooled 4 melts of about 100 atoms (starting temperature 2100 to 2400 K) at 17 to 19 K/ps, with its pressure corrected to DFT's, to 45% of their starting temperature, and then to 300 K in a few ps. VASP, in r²SCAN at one k-point, with collinear spin from a ferromagnetic start, then relaxed each glass's atoms and volume at 0 K. So fast a quench leaves more disorder than a real glass has, and the composition may really crystallise or unmix.", "cell": "Number 1 of 2. One cell's values scatter about the glass's.", "atoms_in_the_cell": {"Co": 50, "W": 50}, "structure": {"method": "A learned potential's quench, relaxed in r²SCAN by VASP.", "cubic_cell_side_angstrom": 11.007, "positions_angstrom": {"Co": [[9.78, 9.63, 4.91], [2.96, 7.91, 0.7], [2.82, 1.47, 5.55], [1.12, 1.56, 9.74], [5.51, 3.39, 10.78], [10.7, 8.68, 8.75], [7.45, 7.27, 2.04], [2.83, 5.36, 8.63], [2.9, 10.01, 5.71], [4.63, 7.12, 8.18], [5.35, 2.0, 8.51], [0.8, 9.55, 6.93], [7.92, 5.32, 8.7], [9.21, 8.52, 1.0], [5.26, 7.52, 1.32], [1.95, 3.54, 5.04], [10.47, 1.45, 1.49], [3.49, 6.07, 2.09], [5.75, 10.35, 9.33], [7.5, 3.08, 9.46], [10.77, 10.54, 10.86], [7.95, 5.27, 2.92], [0.95, 2.37, 7.17], [9.69, 2.69, 8.07], [3.35, 3.82, 1.13], [6.68, 1.4, 5.45], [4.58, 8.6, 10.18], [5.99, 9.08, 3.24], [0.13, 5.36, 4.53], [1.76, 9.7, 1.54], [9.2, 6.95, 10.07], [3.76, 9.41, 8.06], [0.76, 3.9, 8.99], [8.75, 7.36, 7.81], [3.99, 4.37, 3.84], [6.31, 4.72, 4.82], [0.24, 6.34, 8.81], [9.14, 9.61, 7.06], [9.08, 1.02, 6.11], [3.19, 2.27, 3.28], [3.1, 3.21, 7.43], [3.88, 0.85, 10.02], [0.82, 1.99, 3.43], [2.22, 0.03, 3.49], [8.68, 0.0, 1.05], [8.77, 5.32, 5.25], [5.68, 2.59, 3.53], [9.65, 4.35, 9.97], [9.83, 4.98, 7.33], [8.3, 9.43, 3.01]], "W": [[0.49, 0.47, 5.38], [10.54, 7.33, 6.15], [1.24, 5.07, 6.77], [5.36, 4.5, 8.49], [2.47, 6.32, 4.46], [9.92, 5.72, 1.09], [10.67, 10.06, 2.47], [1.67, 5.6, 0.01], [6.78, 0.49, 2.62], [2.32, 7.61, 6.74], [7.66, 0.78, 8.06], [9.37, 1.6, 10.25], [5.36, 6.66, 3.84], [6.65, 1.01, 10.75], [9.78, 7.25, 3.42], [7.24, 10.2, 5.24], [10.33, 3.13, 5.54], [6.81, 9.38, 0.73], [4.42, 5.84, 10.68], [2.03, 1.14, 1.18], [4.87, 8.48, 5.67], [1.15, 7.16, 2.33], [7.88, 3.01, 4.21], [0.43, 3.37, 0.55], [1.1, 8.88, 4.44], [7.32, 5.2, 0.08], [4.6, 0.19, 4.15], [5.65, 4.62, 2.05], [8.54, 9.74, 9.67], [2.41, 7.66, 9.31], [4.03, 5.45, 6.29], [7.55, 3.34, 6.93], [6.7, 7.37, 9.7], [0.34, 8.08, 0.01], [4.75, 1.85, 1.46], [2.41, 0.52, 7.78], [5.0, 0.16, 6.88], [10.01, 3.77, 2.93], [4.33, 10.25, 1.2], [8.0, 2.84, 1.27], [1.6, 4.42, 2.66], [6.62, 6.16, 6.82], [3.09, 3.17, 9.88], [2.13, 10.15, 10.14], [3.51, 8.66, 3.2], [6.7, 8.94, 7.55], [10.59, 0.27, 8.23], [7.76, 7.65, 5.01], [4.88, 2.95, 5.84], [9.3, 0.94, 3.59]]}}, "density": {"method": "The volume that VASP's r²SCAN gave after the learned potential's quench.", "known_error": "Against 31 measured amorphous metals it was 3% high on average, and its root-mean-square error in a change was 9%.", "g_per_cm3": 15.1}}